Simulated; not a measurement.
{"title": "Condensation, on hydroxylated hexagonal La₂O₃(0001), with 10.0 OH per nm²: first LaCp₃ binds at O–H and loses Cp as CpH; then H₂O replaces the grafted group's Cp with OH, releasing CpH (twice); and in this step the grafted group loses OH as H₂O to another O–H", "sort": "condensation", "process": "Steps of this sort occur in a film's cross-linking during atomic layer deposition. These molecules and this surface are one of many combinations that were calculated for comparison, and need not be a working process.", "equation": "O–H* + O–La(OH)₂* → (O)₂La(OH)* + H₂O", "notation": "A star marks what is bound to the surface. The atoms before a grafted atom count the surface's hydrogens that its ligands have taken, and it may be bonded to more. Cp is cyclopentadienyl.", "surface": "hydroxylated hexagonal La₂O₃(0001), with 10.0 OH per nm², carrying the product of O–H* + LaCp₃ → O–La(C₅H₅)₂* + CpH, and then of O–La(C₅H₅)₂* + H₂O → O–La(C₅H₅)(OH)* + CpH, and then of O–La(C₅H₅)(OH)* + H₂O → O–La(OH)₂* + CpH. Its La atom is bonded to one O and two OH of the face's own", "molecules": ["LaCp₃, tris(cyclopentadienyl)lanthanum", "H₂O, water"], "series": [{"series": "on several surfaces: first LaCp₃ binds at X–H and loses Cp as CpH; then H₂O replaces the grafted group's Cp with OH, releasing CpH (twice); and in this step the grafted group loses OH as H₂O to another X–H", "what_changes": "the surface", "here": "hydroxylated hexagonal La₂O₃(0001), with 10.0 OH per nm²"}], "method": {"slab": "The slab was cut from the bulk crystal, with 2 layers of five planes, of which the lowest is held. Water was split on it, at places that were sought with the learned potential PET-MAD and ranked in r²SCAN+rVV10. Its top layer is an oxyhydroxide, with one OH in twelve buried. Its back is bare and relaxed. The cell has r²SCAN+rVV10's own lattice constants. The ending has many forms. This is the lowest that a search found in this cell, and an adsorbate may bring about a lower one. For this record DFT relaxed all but the 45 held atoms of the slab's 112 (La₃₇H₁₃O₆₂), in a periodic cell of 11.79 by 11.79 Å at 120° (1.20 nm²) that is 27.5 Å high.", "dft": "Plane-wave PAW DFT in our DFT code, with a cutoff of 540 eV (around which the plane waves fade out), the Γ point alone, Gaussian smearing of 0.01 eV and a dipole correction. Each gas is one molecule in a box, at the same cutoff. Structures were converged on r²SCAN+rVV10's own forces, to 0.03 eV/Å unless a doubt says otherwise, by our optimiser, in which a learned potential only chooses the next point. Each energy is then a single point with a search for lower electronic states, magnetic ones included. The values in HSE06-D3(BJ), rev-vdW-DF2, RPBE and ωB97M-V are such single points on r²SCAN+rVV10's structures, and not those methods' own minima or saddles. RPBE has no dispersion term, so can put a state that dispersion binds, as it does a large adsorbed molecule, far too high.", "search": "Paths were searched with the potential PET-MAD (PET-MAD-S 1.6, learned from r²SCAN without spin), with D3(BJ) added. From 18 choices of reacting atoms it relaxed 198 poses with the bonds half made, tried to climb from 32 of them to saddles, and drove the bonds from 20 other starts, and found 27 paths, repeats included. The choices were of these sorts: at an OH bonded to three La, with that group's own hydrogen; at an OH bonded to three La, with the proton of a neighbour, an OH bonded to three La; at an O atom bonded to four La, with the proton of a neighbour, an OH bonded to three La. A second learned potential made 160 further searches for saddles. 6 of the lowest paths were then tried in DFT. The record gives one that runs downhill from the gas if there is one, and otherwise the lowest, preferring those without side reactions. Each saddle has a negative curvature in DFT, and was followed down on both sides. A lower path, or another reaction altogether, may exist.", "zero_point_terms": "They are harmonic, from the vibrations of 15 atoms at and around the reacting bonds, with all the others held. Each is for r²SCAN+rVV10's own states, and needn't suit a method whose value is between others.", "warnings": "The optimiser's points go through the program's interface for dynamics, which can warn of a trajectory's energy whenever the search jumps to an unrelated structure. A real change of electronic state at a given structure shows against its single point, and is then listed as a doubt."}, "known_errors": ["This sort of step hasn't been checked against measurements. Where 17 of our saddles' energies from the gas were set against experiments, mostly for small molecules on silicon and metals, r²SCAN+rVV10 was off by 0.38 eV on average (70% of their mean size), and too low in 16. On the same structures the error was 0.30 eV (55%) in rev-vdW-DF2, 0.28 eV (51%) in RPBE.", "In 97 random steps of this kind, searched with one potential, a second search with twice the tries found a path more than 0.1 eV lower, or one with no barrier, in 16, where barriers averaged 0.9 eV. Three slower ones hadn't ended, and neither search can find a mechanism that wasn't among its routes.", "On our structures, mostly of non-metals, VASP's single points repeated 133 of r²SCAN+rVV10's barriers to 0.008 eV on average (1% of their mean size), and 159 reaction energies to 0.012 eV (1%). A finer k-mesh moved such values by under 0.01 eV on average (under 1%), and by 0.17 eV at most.", "Energies are electronic ones, extrapolated to no smearing, with no zero-point, thermal or entropy terms and no spin–orbit coupling. They hold for this slab and coverage, and the slab's size wasn't varied for this case."], "reacting_bonds": {"site_and_mechanism": "at an OH bonded to three La, with that group's own hydrogen", "bonds_to_form": ["H108–O107"], "bonds_to_break": ["O91–H108"], "bonds_free_to_break_or_stay": ["La75–O107", "La106–O107"]}, "outcome": "One saddle was found on the path. The path's largest rise is from the surface before the step to the products apart.", "values": [{"quantity": "barrier", "definition": "The energy of the saddle less that of the surface before the step. The path itself starts 0.08 eV above the latter, and no barrier between those two was calculated.", "eV": {"r²SCAN+rVV10": 0.59, "HSE06-D3(BJ)": 0.65, "rev-vdW-DF2": 0.52, "RPBE": 0.48, "ωB97M-V": 0.78}, "agreement": "The slab's 4 methods with dispersion span 0.26 eV, or 44% of r²SCAN+rVV10's value.", "zero_point_term_to_add_eV": {"r²SCAN+rVV10": 0.0}}, {"quantity": "reverse barrier", "definition": "The energy of the saddle less that of the path's end.", "eV": {"r²SCAN+rVV10": 0.02, "HSE06-D3(BJ)": 0.0, "rev-vdW-DF2": 0.0, "RPBE": -0.04, "ωB97M-V": 0.03}, "agreement": "The slab's 4 methods with dispersion span 0.03 eV.", "zero_point_term_to_add_eV": {"r²SCAN+rVV10": -0.06}}, {"quantity": "largest rise", "definition": "Each method's own largest rise from one state to a later one, between the reactants and the products, among the states that it calculated. In r²SCAN+rVV10 it's from the surface before the step to the products apart.", "eV": {"r²SCAN+rVV10": 1.6, "HSE06-D3(BJ)": 1.61, "rev-vdW-DF2": 1.4, "RPBE": 0.96, "ωB97M-V": 1.76}, "agreement": "The slab's 4 methods with dispersion span 0.36 eV, or 23% of r²SCAN+rVV10's value.", "zero_point_term_to_add_eV": {"r²SCAN+rVV10": -0.04}}, {"quantity": "reaction energy", "definition": "The energy of the products apart less that of the surface before the step. It's negative where the step releases energy. The surface after was relaxed from this path's end, and may not be in its lowest form.", "eV": {"r²SCAN+rVV10": 1.6, "HSE06-D3(BJ)": 1.61, "rev-vdW-DF2": 1.4, "RPBE": 0.96, "ωB97M-V": 1.76}, "agreement": "The slab's 4 methods with dispersion agree on the sign, and span 0.36 eV, or 23% of r²SCAN+rVV10's value. RPBE, without dispersion, has the same sign as r²SCAN+rVV10.", "zero_point_term_to_add_eV": {"r²SCAN+rVV10": -0.04}}, {"quantity": "reaction energy to the lowest product found", "definition": "The same equation's energy, to the lowest product of a separate search over sites and conformers, which a learned potential proposed and DFT relaxed. No path to that product was calculated. This case's series take this value. Its route or site, before it relaxed: with the La set on two O of the face's, in a search over the places beside its anchor. In it O90 is bonded to La106, La73, La81 and La78; O91 is bonded to H108, La76, La79 and La75; O99 is bonded to H102, La78, La106 and La74; La106 is bonded to O90, O93, O110, O87 and O99. The surface has also rebuilt (La79–O110 formed, and La55–O70, La74–O93, La78–O93 and La81–O93 parted), which the value includes.", "eV": {"r²SCAN+rVV10": 1.38, "HSE06-D3(BJ)": 1.39, "rev-vdW-DF2": 1.17, "RPBE": 0.54, "ωB97M-V": 1.48}, "agreement": "The slab's 4 methods with dispersion agree on the sign, and span 0.31 eV, or 22% of r²SCAN+rVV10's value. RPBE, without dispersion, has the same sign as r²SCAN+rVV10."}, {"quantity": "reaction energy before anything leaves", "definition": "The energy of the path's end less that of the surface before the step.", "eV": {"r²SCAN+rVV10": 0.57, "HSE06-D3(BJ)": 0.65, "rev-vdW-DF2": 0.51, "RPBE": 0.51, "ωB97M-V": 0.75}, "agreement": "The slab's 4 methods with dispersion agree on the sign, and span 0.24 eV, or 42% of r²SCAN+rVV10's value. RPBE, without dispersion, has the same sign as r²SCAN+rVV10.", "zero_point_term_to_add_eV": {"r²SCAN+rVV10": 0.06}}, {"quantity": "desorption energy of what leaves", "definition": "The energy of the products apart less that of the path's end. It includes the surface's relaxation afterwards, and no barrier to it was searched for.", "eV": {"r²SCAN+rVV10": 1.03, "HSE06-D3(BJ)": 0.96, "rev-vdW-DF2": 0.89, "RPBE": 0.45, "ωB97M-V": 1.01}, "agreement": "The slab's 4 methods with dispersion agree on the sign, and span 0.14 eV, or 14% of r²SCAN+rVV10's value. RPBE, without dispersion, has the same sign as r²SCAN+rVV10.", "zero_point_term_to_add_eV": {"r²SCAN+rVV10": -0.1}}], "rate_constants": {"about": "log₁₀ of rates in s⁻¹ over one saddle at one site, by harmonic transition-state theory. Each takes its method's energies, and r²SCAN+rVV10's quantum vibrations of the atoms that the zero-point terms cover, with those under 50 cm⁻¹ raised to that. The spread is that of the methods with dispersion. It isn't the whole error, since tunnelling, other paths, anharmonic motion and the other atoms' entropy are left out. None is given where a barrier is too low for the theory, or from a molecule that the method binds by under 3kT. They haven't been checked against measurements, and aren't rates of growth or etching.", "tables": [{"of": "From the surface before the step over the saddle. The products lie above this saddle, so the whole step can be far slower.", "rates": [{"celsius": 100, "log10_per_second": {"r²SCAN+rVV10": 3.7, "HSE06-D3(BJ)": 2.9, "rev-vdW-DF2": 4.7, "RPBE": 5.2, "ωB97M-V": 1.1}, "spread_in_decades": 3.6}, {"celsius": 200, "log10_per_second": {"r²SCAN+rVV10": 5.3, "HSE06-D3(BJ)": 4.7, "rev-vdW-DF2": 6.1, "RPBE": 6.5, "ωB97M-V": 3.3}, "spread_in_decades": 2.8}, {"celsius": 300, "log10_per_second": {"r²SCAN+rVV10": 6.3, "HSE06-D3(BJ)": 5.8, "rev-vdW-DF2": 6.9, "RPBE": 7.3, "ωB97M-V": 4.6}, "spread_in_decades": 2.3}, {"celsius": 400, "log10_per_second": {"r²SCAN+rVV10": 7.0, "HSE06-D3(BJ)": 6.6, "rev-vdW-DF2": 7.6, "RPBE": 7.9, "ωB97M-V": 5.6}, "spread_in_decades": 2.0}]}]}, "states": {"about": "All of these are r²SCAN+rVV10's, unless a key names another method. An atom's number is its place in the cell, and a bonded neighbour is any atom within about 1.3 times the sum of the covalent radii, which at a saddle can be a mere contact. Energies count from the surface before the step, with any arriving gas far away. An imaginary wavenumber is from DFT's curvature along a direction that the optimiser's model gave, so its size is a lower limit. Stiff vibrations are the harmonic ones above 1300 cm⁻¹, of the atoms around the reacting bonds alone. A slab's gap and edges are those of the whole thin slab at its k-points, surface states and underside included, so they aren't the material's own. Where a molecule has no bound empty level, its LUMO is a state of its box. The dipole is the whole cell's, and is positive where its positive end is on top.", "in_order": [{"state": "the surface before the step", "is": "a minimum", "energy_eV": 0.0, "lengths_Å": {"H108–O107": 3.9, "O91–H108": 0.96, "La75–O107": 2.65, "La106–O107": 2.35}, "stiff_vibrations_per_cm": [3025, 3442, 3714, 3787, 3841, 3870], "bonded_neighbours_Å": {"La75": "O82 2.32, O69 2.47, O89 2.48, O70 2.54, O65 2.55, O87 2.58, O107 2.65, H96 2.62", "O91": "H108 0.96, La79 2.55, La106 2.59, La76 2.82", "La106": "O87 2.16, O110 2.27, O107 2.35, O99 2.54, O91 2.59", "O107": "H109 0.96, La106 2.35, La75 2.65", "H108": "O91 0.96"}, "bader_charges_e": {"La75": 2.1, "O91": -1.31, "La106": 2.15, "O107": -1.3, "H108": 0.54}, "gap_eV": {"r²SCAN+rVV10": 3.61, "HSE06-D3(BJ)": 4.22}, "band_edges_from_the_vacuum_eV": {"r²SCAN+rVV10": {"highest_filled": -4.45, "lowest_empty": -0.84}, "HSE06-D3(BJ)": {"highest_filled": -5.06, "lowest_empty": -0.84}}, "dipole_e_Å": 0.8}, {"state": "the path's start", "is": "a minimum", "energy_eV": 0.08, "lengths_Å": {"H108–O107": 2.29, "O91–H108": 0.97, "La75–O107": 4.79, "La106–O107": 2.23}, "other_bonds_since_the_reactants": "La75–O91, La79–O110 and O89–La106 formed, and La74–O86 and La77–O89 parted"}, {"state": "the saddle", "is": "a saddle", "energy_eV": 0.59, "lengths_Å": {"H108–O107": 1.08, "O91–H108": 1.42, "La75–O107": 4.04, "La106–O107": 2.61}, "angles_deg": {"O91–H108–O107": 158, "La75–O107–H108": 45, "La106–O107–H108": 72}, "imaginary_wavenumber_per_cm": 57, "stiff_vibrations_per_cm": [1590, 1883, 2986, 3448, 3780, 3781, 3841], "bonded_neighbours_Å": {"La75": "O82 2.35, O70 2.40, O89 2.47, O87 2.54, O69 2.55, O65 2.57, O91 2.69", "O91": "La106 2.50, La76 2.50, La79 2.57, La75 2.69", "La106": "O87 2.17, O110 2.41, O91 2.50, O99 2.50, O89 2.53, O107 2.61, H108 2.49", "O107": "H109 0.96, H108 1.08, La106 2.61", "H108": "O107 1.08, La106 2.49"}, "bader_charges_e": {"La75": 2.08, "O91": -1.37, "La106": 2.13, "O107": -1.26, "H108": 0.61}, "gap_eV": {"r²SCAN+rVV10": 3.63, "HSE06-D3(BJ)": 4.22}, "dipole_e_Å": 0.74, "other_bonds_since_the_reactants": "La79–O110 and O89–La106 formed, and La74–O86 and La77–O89 parted"}, {"state": "the path's end", "is": "a minimum", "energy_eV": 0.57, "lengths_Å": {"H108–O107": 1.01, "O91–H108": 1.64, "La75–O107": 3.86, "La106–O107": 2.71}, "stiff_vibrations_per_cm": [1674, 2814, 2994, 3491, 3523, 3787, 3843], "bonded_neighbours_Å": {"La75": "O82 2.35, O70 2.39, O89 2.47, O87 2.54, O69 2.55, O65 2.56, O91 2.69", "O91": "La106 2.41, La76 2.50, La79 2.59, La75 2.69", "La106": "O87 2.17, O91 2.41, O110 2.41, O99 2.52, O89 2.57, O107 2.71, H108 2.57", "O107": "H109 0.98, H108 1.01, La106 2.71", "H108": "O107 1.01, La106 2.57"}, "bader_charges_e": {"La75": 2.08, "O91": -1.37, "La106": 2.12, "O107": -1.28, "H108": 0.61}, "gap_eV": {"r²SCAN+rVV10": 3.65, "HSE06-D3(BJ)": 4.23}, "dipole_e_Å": 0.76, "other_bonds_since_the_reactants": "La75–O91, La79–O110 and O89–La106 formed, and La74–O86 and La77–O89 parted"}, {"state": "the surface after the step", "is": "a minimum", "stiff_vibrations_per_cm": [3039, 3444, 3777, 3846], "bonded_neighbours_Å": {"La75": "O82 2.34, O70 2.42, O89 2.46, O65 2.53, O69 2.53, O87 2.54, O91 2.83", "O91": "La106 2.26, La76 2.46, La79 2.53, La75 2.83", "La106": "O87 2.17, O91 2.26, O110 2.42, O89 2.45, O99 2.62"}, "bader_charges_e": {"La75": 2.07, "O91": -1.36, "La106": 2.08}, "gap_eV": {"r²SCAN+rVV10": 3.46, "HSE06-D3(BJ)": 4.01}, "band_edges_from_the_vacuum_eV": {"r²SCAN+rVV10": {"highest_filled": -4.14, "lowest_empty": -0.68}, "HSE06-D3(BJ)": {"highest_filled": -4.73, "lowest_empty": -0.73}}, "dipole_e_Å": 1.0, "other_bonds_since_the_reactants": "La75–O91, La79–O110 and O89–La106 formed, and La74–O86, La77–O89 and La80–O89 parted"}, {"state": "the leaving gas", "is": "a molecule of H₂O", "lengths_Å": {"H108–O107": 0.96}, "stiff_vibrations_per_cm": [1641, 3811, 3912], "bonded_neighbours_Å": {"O107": "H109 0.96, H108 0.96", "H108": "O107 0.96"}, "bader_charges_e": {"O107": -1.14, "H108": 0.57}, "homo_lumo_gap_eV": {"r²SCAN+rVV10": 7.22, "HSE06-D3(BJ)": 7.97}}]}, "structures": {"about": "Positions in Å of the reacting groups and the atoms that hold them, with the vacuum along +z. The slab is periodic in its plane, so two bonded atoms may be printed a cell apart. The minima and saddles are r²SCAN+rVV10's.", "the path's start": "La75 1.82 1.24 15.46; La76 -0.01 4.60 16.11; La79 3.76 4.40 16.12; O87 4.01 2.02 16.37; O89 2.21 -0.23 17.38; O91 1.78 3.19 17.47; O99 5.03 -0.29 17.73; La106 3.59 1.57 18.56; O107 2.12 1.97 20.19; H108 1.39 3.14 18.36; H109 1.42 2.09 20.83; O110 4.87 3.65 18.36", "the saddle": "La75 1.80 1.30 15.40; La76 0.03 4.57 16.26; La79 3.71 4.42 16.11; O87 4.04 2.02 16.37; O89 2.17 -0.23 17.30; O91 1.82 3.17 17.33; O99 4.97 -0.23 17.74; La106 3.45 1.64 18.42; O107 1.02 1.96 19.31; H108 1.16 2.59 18.44; H109 0.37 1.30 19.04; O110 4.77 3.65 18.44", "the path's end": "La75 1.81 1.30 15.36; La76 0.04 4.56 16.27; La79 3.72 4.42 16.11; O87 4.04 2.01 16.35; O89 2.22 -0.31 17.18; O91 1.82 3.15 17.32; O99 4.97 -0.20 17.75; La106 3.37 1.65 18.39; O107 0.74 1.57 19.05; H108 0.89 2.32 18.38; H109 0.19 0.93 18.56; O110 4.72 3.64 18.46"}, "run_times": ["search for the lowest product with the learned potential PET-MAD and D3(BJ), 4 runs (112 to 139 atoms): 385 to 952 s each on 16 vCPUs (AMD EPYC).", "first guesses at the step's saddles with the learned potential PET-MAD and D3(BJ), 4 runs (112 to 139 atoms): 539 to 652 s each on 16 vCPUs (AMD EPYC).", "relaxations with a learned potential, and not DFT, 4 runs (109 to 128 atoms): 20 to 72 s each on one shared H100.", "checks of the proposed structures with the learned potential PET-MAD and D3(BJ), 5 runs (112 to 139 atoms): 70 to 157 s each on 8 vCPUs (AMD EPYC, Intel Xeon).", "r²SCAN+rVV10 relaxation in our DFT code, with the learned potential PET-MAD choosing the steps, 20 runs (108 to 128 atoms): 57 to 179 s each on 16 vCPUs (AMD EPYC, Intel Xeon).", "r²SCAN+rVV10 single point in our DFT code, with a search for lower electronic states, 25 runs (108 to 128 atoms): 65 to 326 s each on 16 vCPUs (AMD EPYC, AMD EPYC 9755, Intel Xeon, Intel Xeon 6975P-C).", "r²SCAN+rVV10 relaxation of a molecule in our DFT code, with the learned potential PET-MAD choosing the steps (31 atoms): 44 s on 16 vCPUs (AMD EPYC).", "r²SCAN+rVV10 single point of a molecule in our DFT code, with a search for lower electronic states (31 atoms): 30 s on 16 vCPUs (AMD EPYC).", "relaxations with the learned potential PET-MAD and D3(BJ), 4 runs (109 to 128 atoms): 91 to 249 s each on 16 vCPUs (AMD EPYC, Intel Xeon).", "r²SCAN+rVV10 relaxation of a molecule in our DFT code, with the learned potential PET-MAD choosing the steps, 2 runs (3 atoms): 12 to 17 s each on 8 vCPUs (AMD EPYC).", "r²SCAN+rVV10 single point of a molecule in our DFT code, with a search for lower electronic states, 2 runs (3 atoms): 15 to 16 s each on 8 vCPUs (AMD EPYC, AMD EPYC 9755).", "search for the step's paths with the learned potential PET-MAD and D3(BJ) (112 atoms): 6,705 s on 16 vCPUs (AMD EPYC).", "searches for saddles and their ends with a learned potential, and not DFT, 3 runs (112 atoms): 45 to 371 s each on one shared H100.", "turning groups about their bonds, with no energies: 3 s on 4 vCPUs (AMD EPYC).", "r²SCAN+rVV10 search for saddles and their ends in our DFT code, with the learned potential PET-MAD choosing the steps (112 atoms): 2,034 s on 16 vCPUs (Intel Xeon).", "rev-vdW-DF2 single point in our DFT code, with a search for lower electronic states, 2 runs (109 to 112 atoms): 47 to 125 s each on 16 vCPUs (AMD EPYC, Intel Xeon).", "RPBE single point in our DFT code, with a search for lower electronic states, 2 runs (109 to 112 atoms): 38 to 65 s each on 16 vCPUs (Intel Xeon).", "HSE06-D3(BJ) single point in our DFT code, with a search for lower electronic states, 2 runs (109 to 112 atoms): 15 to 18 s each on one H100.", "ωB97M-V single point in our DFT code, with a search for lower electronic states, 2 runs (109 to 112 atoms): 31 to 35 s each on one H100.", "rev-vdW-DF2 single point of a molecule in our DFT code, with a search for lower electronic states (3 atoms): 10 s on 8 vCPUs (AMD EPYC 9755).", "RPBE single point of a molecule in our DFT code, with a search for lower electronic states (3 atoms): 7 s on 8 vCPUs (AMD EPYC 9755).", "HSE06-D3(BJ) single point of a molecule in our DFT code, with a search for lower electronic states (3 atoms): 12 s on 8 vCPUs (AMD EPYC 9755).", "ωB97M-V single point of a molecule in our DFT code, with a search for lower electronic states (3 atoms): 57 s on 8 vCPUs (AMD EPYC 9755).", "rev-vdW-DF2 single points on 3 structures in our DFT code, with a search for lower electronic states (112 atoms): 142 s on 16 vCPUs (AMD EPYC).", "RPBE single points on 3 structures in our DFT code, with a search for lower electronic states (112 atoms): 277 s on 16 vCPUs (AMD EPYC).", "HSE06-D3(BJ) single points on 3 structures in our DFT code, with a search for lower electronic states (112 atoms): 41 s on one H100.", "ωB97M-V single points on 3 structures in our DFT code, with a search for lower electronic states (112 atoms): 113 s on one H100.", "r²SCAN+rVV10 force constants by finite differences in our DFT code, 4 runs (109 to 112 atoms): 603 to 1,086 s each on 16 vCPUs (AMD EPYC, Intel Xeon 6975P-C).", "r²SCAN+rVV10 force constants by finite differences in our DFT code (3 atoms): 45 s on 8 vCPUs (AMD EPYC 9755)."]}